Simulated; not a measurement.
{"formula": "Bi2Te3", "space_group": "R-3m", "property": "point defect", "of": {"defect": "Bi on Te's site", "site": ["Te", "6c", 0, 0, 0.2141]}, "method": {"name": "HSE06 supercell at one k-point, with the atoms relaxed from where r²SCAN+rVV10 left them after a search in PBEsol, and corrected for its size, with r²SCAN+rVV10's changes of energy in a larger supercell of 95 atoms", "program": "VASP 6.6.1, with our DFT code for the band gap and the permittivities, and pydefect 0.10.1 for the correction", "known_error": "This sort of defect wasn't checked systematically, but donors' levels deeper than 0.1 eV were 0.3 eV from measured ones on average, and anion vacancies' 0.5 eV; those tests had no larger supercell and no relaxation in the hybrid."}, "notes": ["Only the nearest neighbours are listed, so longer bonds may be left out. An element's sites are numbered in the order in which the structure lists them.", "A shallow level's depth isn't the hybrid's own, since the model takes its mass and permittivity from the study in r²SCAN.", "The remaining notes are on the crystal's structure and ground state.", "The ground state's two gaps alone don't show whether spin–orbit coupling has inverted the bands.", "Without spin–orbit coupling, the gap in r²SCAN+rVV10 of a compound of Pb, Bi or Po can be far wider than the real one, as it is in PbTe and Bi₂Te₃.", "With spin–orbit coupling a gap in r²SCAN+rVV10 is usually too narrow, unless the bands are inverted, so it needn't be nearer the real one than the gap without."], "caution": "The crystal's structure or ground state is in some doubt; see the notes after the results.", "structure": {"cell": {"a": 4.393, "c": 31.468}, "sites": [["Bi", "6c", 0, 0, 0.3982], ["Te", "3a", 0, 0, 0], ["Te", "6c", 0, 0, 0.2141]], "relaxed_in": "r²SCAN+rVV10", "starting_structure": "a measured one from the Crystallography Open Database"}, "values": {"host_band_gap_eV": 0.87, "stable_charges": [0, -1], "transition_levels": [{"charges": "0/-1", "above_valence_band_eV": 0.0, "below_conduction_band_eV": 0.87, "kind": "shallow acceptor"}]}, "ground_state": {"method": "r²SCAN+rVV10", "program": "our DFT code", "energy_above_hull_meV_per_atom": 0, "magnetic_order": "none"}, "notes_on_the_results": {"notes": ["Charges from +1 to −1 were calculated, in a supercell of 50 atoms whose images lie 11.6 Å apart. There, at one mean-value k-point, away from Γ, VASP relaxed 18 defect structures with PBEsol, and then, with r²SCAN+rVV10, the best at each charge that the defect held. A relaxation stops, often at its first step in the second functional, once it is predicted to gain under 4 meV more in the first or 8 meV in the second, and that gain is counted. One that runs out of steps may have up to 50 meV left. The size correction (after Kumagai and Oba) uses a static permittivity of 23 to 101 by axis. Each of two sites of Te had its own search through the charges. The numbers here are for the site Te2, on which the defect costs least in r²SCAN+rVV10, to within 0.05 eV, at a charge of −1.", "VASP then relaxed the perfect cell and three of the defect's structures in HSE06, on the same lattice but without dispersion forces. The perfect cell's atoms moved by up to 0.04 Å, which gained 0.05 eV, and the defect's structures were given the same moves beforehand. The valence-band top is the perfect cell's highest level, moved by r²SCAN's step from its k-point to the true top. The gap of 0.87 eV is HSE06's by our DFT code on r²SCAN's structure, plus the 0.01 eV by which relaxing widened it at the cell's k-point. These values leave out spin–orbit coupling, which narrows the ground state's gap by 0.63 eV.", "With r²SCAN+rVV10, VASP also relaxed the states that are stable or nearly so in a larger supercell, of 95 atoms whose images lie 15.2 Å apart, and corrected them likewise. That changed their energies by +0.41 eV at +1, +0.19 eV at 0 and +0.05 eV at −1. HSE06 wasn't run in that cell, and its energies at those charges are given the same changes.", "As the Fermi level rises through the gap, the defect's charge goes from 0 to −1. (0/−1) is shallow: no deeper state of its hole was found, and a hydrogen-like model with a calculated band mass of 0.23 free-electron masses binds it by under 0.01 eV. No positive state was found to be stable in the gap (though the crossing (+1/−1) lies only 0.10 eV inside the valence band).", "Counting from the valence-band top, the study from r²SCAN+rVV10's energies, in HSE06's gap of 0.86 eV on r²SCAN's structure, has (0/−1) shallow, under 0.01 eV from the valence-band top by a hydrogen-like model.", "At a charge of −1, it has 3 Bi at 3.07 to 3.11 Å and 3 Te at 3.60 to 3.73 Å, where Te had 3 Bi at 3.05 Å, and lies 0.4 Å off the site.", "The defect's own relaxation in HSE06 gained 0.01 eV at +1, 0.01 eV at 0 and 0.01 eV at −1.", "The levels on the other site are only for information, and are from r²SCAN+rVV10's energies in the first supercell, counted from HSE06's valence-band top. On Te1 it costs 0.51 eV more in mid-gap, and has (0/−1) shallow, under 0.01 eV from the valence-band top by a hydrogen-like model.", "The remaining notes are on the crystal's structure and ground state.", "Learned potentials relaxed some other structures of this formula and put them higher, and DFT didn't calculate them, so one may still be lower."]}, "run_times": {"this_property": ["Our DFT code, r²SCAN single point, 2 runs (5 atoms): 4 s (64 k-points) and 5 s (338 k-points) on 4 vCPUs (AMD EPYC).", "Our DFT code, r²SCAN single point with band energies, 3 runs (5 atoms): from 5 s (144 k-points, bands at 23 k-points) to 10 s (144 k-points, bands at 94 k-points) on 4 vCPUs (AMD EPYC), summing to 21 s.", "Our DFT code, HSE06 single point with band energies (5 atoms, 100 k-points, bands at 6 k-points): 66 s on 16 vCPUs (AMD EPYC).", "Our DFT code, r²SCAN DFPT Γ-point phonons, permittivity and Born charges with their ground state (5 atoms, 338 k-points, 3,136-point k-mesh for the density and further k-points of its own for the field's response): 84 s on 16 vCPUs (AMD EPYC).", "pydefect, finite-size charge corrections, 21 runs: 2 to 3 s each on 4 vCPUs, summing to 46 s.", "Its runs, timed or not, include those on the perfect crystal, and the semilocal search for the defect's structures."]}}